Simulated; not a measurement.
{"formula": "La3CuSnSe7", "space_group": "P6_3", "property": "point defect", "of": {"defect": "Co on Sn's site"}, "method": {"name": "r²SCAN+rVV10 supercell at one k-point, searched from several starting structures in PBEsol, corrected for its size, and set against HSE06's band edges", "program": "VASP 6.6.1, with our DFT code for the band edges and the permittivity, and pydefect 0.10.1 for the correction", "known_error": "Twenty-nine levels of Ti to Cu, nearly all in tetrahedral semiconductors, were 0.2 eV from measured ones on average, but both in gaps of over 3.5 eV were 0.8 too high; formation energies were 0.5 eV off for Schottky and Frenkel pairs, nearly all in halides, and a like calculation of neutral oxygen vacancies was 0.8 eV off."}, "notes": ["Charges from +1 to −3 were calculated, in a supercell of 48 atoms whose images lie 10.7 Å apart. There, at one mean-value k-point, away from Γ, VASP relaxed 25 defect structures with PBEsol, and then, with r²SCAN+rVV10, the best at each charge that the defect held. A relaxation stops, often at its first step in the second functional, once it is predicted to gain under 4 meV more in the first or 8 meV in the second, and that gain is counted. One that runs out of steps may have up to 50 meV left. The size correction (after Kumagai and Oba) uses a static permittivity of 15.6 to 19.4 by axis.", "The remaining notes are on the crystal's structure and ground state.", "r²SCAN+rVV10 puts Cu's and Ag's filled d levels too high, so such a compound's gap is typically 0.6 to 1.1 eV too narrow, and can close."], "caution": "Some of these results are doubtful; see the notes after them.", "structure": {"cell": {"a": 10.719, "c": 6.313}, "sites": [["La", "6c", 0.1372, 0.3561, 0], ["Cu", "2a", 0, 0, 0.4624], ["Sn", "2b", "1/3", "2/3", 0.5805], ["Se", "2b", "1/3", "2/3", 0.1865], ["Se", "6c", 0.0858, 0.5702, 0.7452], ["Se", "6c", 0.099, 0.2532, 0.475]], "relaxed_in": "r²SCAN+rVV10", "starting_structure": "a calculated one from the Materials Project"}, "values": {"host_band_gap_eV": 2.18, "stable_charges": [1, 0, -1, -2], "transition_levels": [{"charges": "+1/0", "above_valence_band_eV": 0.22, "below_conduction_band_eV": 1.96}, {"charges": "0/-1", "above_valence_band_eV": 0.49, "below_conduction_band_eV": 1.69}, {"charges": "-1/-2", "above_valence_band_eV": 0.92, "below_conduction_band_eV": 1.26}], "formation_energy_with_fermi_level_at_valence_band_top_eV": {"+1": 1.04, "0": 1.25, "-1": 1.74, "-2": 2.66, "-3": 5.02}, "formation_energy_with_fermi_level_in_mid_gap_eV": 0.48, "growth_for_these_energies": {"favours_the_defect": "most", "chemical_potentials_from_elements_at_0_K_eV": {"Co": -0.25, "Sn": -0.84}, "in_equilibrium_with": ["solid LaCuSe₂ from the Materials Project", "solid La₂Se₃ (structure by analogy)", "solid La₁₀Se₁₉ from the Materials Project", "solid CuCo₂Se₄ (structure by analogy)"]}, "unpaired_electrons": {"+1": 0, "0": null, "-1": 4, "-2": 3}, "capture_of_a_carrier": {"charge_before": -1, "captures": "electron", "zero_phonon_line_eV": 1.26, "relaxation_energy_eV": 0.28, "mean_phonon_energy_meV": 19, "huang_rhys_factor": 14.5, "classical_barrier_to_nonradiative_capture_eV": 0.88, "emission_peak_if_radiative_eV": 0.98, "emission_width_at_300_K_eV": 0.29}}, "ground_state": {"method": "r²SCAN+rVV10", "program": "our DFT code", "energy_above_hull_meV_per_atom": 0, "magnetic_order": "none"}, "notes_on_the_results": {"notes": ["Aligned by the mean electrostatic potential, HSE06's valence-band top lies 0.35 eV below r²SCAN+rVV10's, and its conduction-band bottom 0.24 eV above r²SCAN+rVV10's, whose gap is 1.59 eV with the supercell's settings. These values leave out spin–orbit coupling, which narrows the ground state's gap by 0.08 eV. Unless it is said below, a deep level stays put while those edges move, so its depth changes by that edge's shift.", "At a charge of −1, with four unpaired electrons and 74% of the atoms' spin on one Co, it has 4 Se at 2.35 Å, where Sn had 4 Se at 2.49 to 2.54 Å. At a charge of −2, with three unpaired electrons and 88% of the atoms' spin on one Co, it has 4 Se at 2.40 Å, where Sn had 4 Se at 2.49 to 2.54 Å. At a charge of 0, with five unpaired electrons and 64% of the atoms' spin on one Co, it has 4 Se at 2.32 Å, where Sn had 4 Se at 2.49 to 2.54 Å. At a charge of +1, it has 4 Se at 2.21 Å, where Sn had 4 Se at 2.49 to 2.54 Å.", "At a charge of −1 the defect can capture an electron from the conduction-band bottom, which frees 1.26 eV. The atoms then move, by 2.1 amu^½ Å in mass-weighted distance, and give 0.28 eV to phonons, so the emission peaks at 0.98 eV. Of that relaxation, 0.12 eV is the correction for the cell's size, mostly for the ions' polarisation beyond it. The motion and its forces are only those within the cell. By the forces that set off that motion, the phonons' mean energy is 19 meV, and so the Huang–Rhys factor is 14. That makes the band 0.17 eV wide at half its height in the cold, and 0.29 eV at 300 K. The two states' parabolas cross 0.88 eV up, which is the classical barrier to capture without light. Any error in HSE06's gap passes into these energies. Stiff modes rule the phonons' mean energy, so the Huang–Rhys factor is a lower bound. This isn't the light of a transition within Co's own d or f shells, which wasn't calculated. In our tests in GaN, this method's emission peaks were 0.15 to 0.9 eV too low.", "Where Co has a partly filled d or f shell, its levels are less sure, since r²SCAN misplaces such a shell. The spin isn't settled, since with one unpaired electron the charge of 0 lies only about 0.05 eV higher than with five.", "With the Fermi level less than 0.85 eV below the conduction-band bottom its energy is below zero, so it would form until it had pushed the Fermi level back.", "At a charge of −3, where it isn't stable, the last carriers may be the band's own, which only so small a cell holds near the defect. The level (+1/0) lies inside r²SCAN's own valence band, and would leave the gap if it moved with that edge to HSE06's. Only the nearest neighbours are listed, so longer bonds may be left out."]}, "run_times": {"this_property": ["Our DFT code, r²SCAN single point, 2 runs (24 atoms): 25 s (36 k-points) and 38 s (96 k-points) on 4 vCPUs (Intel Xeon 6975P-C).", "Our DFT code, r²SCAN single point with band energies, 3 runs (24 atoms): from 46 s (45 k-points, bands at 4 k-points) to 82 s (36 k-points, bands at 38 k-points) on 4 vCPUs (AMD EPYC), summing to 3.1 min.", "Our DFT code, HSE06 single point with band energies (24 atoms, 36 k-points, bands at 3 k-points): 8.8 min on 32 vCPUs (AMD EPYC).", "Our DFT code, r²SCAN DFPT Γ-point phonons, permittivity and Born charges with their ground state (24 atoms, 45 k-points, further k-points of its own for the field's response): 54 min on 4 vCPUs (AMD EPYC 7R43).", "pydefect, finite-size charge corrections, 29 runs: 2 to 4 s each on 4 vCPUs (AMD EPYC), summing to 77 s.", "Its runs, timed or not, include those on the perfect crystal, and any on an element, but not those behind its hull of competing phases."]}}